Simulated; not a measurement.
{"formula": "BiB3O6", "space_group": "P2_1/c", "property": "point defect", "of": {"defect": "Pb on Bi's site"}, "method": {"name": "r²SCAN supercell at one k-point, searched from several starting structures in PBEsol, relaxed in VASP, given its energies by single points in our DFT code, corrected for its size, and set against HSE06's band edges", "program": "VASP 6.6.1 for the supercells' structures, with our DFT code for their energies, our DFT code for the band edges and the permittivity, and pydefect 0.10.1 for the correction", "known_error": "Twenty-four acceptors' levels were 0.26 eV from measured ones on average, and mostly too deep; formation energies were 0.5 eV off for Schottky and Frenkel pairs, nearly all in halides, and a like calculation of neutral oxygen vacancies was 0.8 eV off. All those tests but the oxygen vacancies' had VASP's energies for the supercells, and not our DFT code's. The cells weren't relaxed again in our DFT code, which would usually change the energies only slightly. A capture's relaxation and emission peak are more sensitive to that."}, "notes": ["Charges from +1 to −1 were calculated, in a supercell of 120 atoms whose images lie 8.5 Å apart. There, at one mean-value k-point, away from Γ, VASP relaxed nine defect structures with PBEsol, and then, with r²SCAN, the best at each charge that the defect held. A relaxation stops, often at its first step in the second functional, once it is predicted to gain under 4 meV more in the first or 8 meV in the second, and that gain is counted. One that runs out of steps may have up to 50 meV left. The size correction (after Kumagai and Oba) uses a static permittivity of 11 to 26 by axis.", "Spin–orbit coupling is left out, and could move a level in the 6p shell of Pb by half an eV or more, though hardly one in its 6s shell.", "The remaining notes are on the crystal's structure and ground state.", "With spin–orbit coupling a gap in r²SCAN is usually too narrow, so it needn't be nearer the real one than the gap without."], "caution": "Some of these results are doubtful; see the notes after them.", "structure": {"cell": {"a": 4.263, "b": 11.713, "c": 7.278, "beta": 91.02}, "sites": [["Bi", "4e", 0.1609, 0.1149, 0.3695], ["B", "4e", 0.2, 0.0926, 0.8687], ["B", "4e", 0.3105, 0.6253, 0.4348], ["B", "4e", 0.319, 0.6614, 0.7941], ["O", "4e", 0.1481, 0.6266, 0.6173], ["O", "4e", 0.1929, 0.5296, 0.3215], ["O", "4e", 0.2117, 0.7223, 0.3246], ["O", "4e", 0.2288, 0.5795, 0.9389], ["O", "4e", 0.3441, 0.1581, 0.7258], ["O", "4e", 0.3559, 0.1162, 0.0411]], "relaxed_in": "r²SCAN", "starting_structure": "a calculated one from the Materials Project"}, "values": {"host_band_gap_eV": 4.93, "stable_charges": [1, 0, -1], "transition_levels": [{"charges": "+1/0", "above_valence_band_eV": 0.76, "below_conduction_band_eV": 4.18}, {"charges": "0/-1", "above_valence_band_eV": 1.13, "below_conduction_band_eV": 3.81}], "formation_energy_with_fermi_level_at_valence_band_top_eV": {"+1": 0.77, "0": 1.53, "-1": 2.66}, "formation_energy_with_fermi_level_in_mid_gap_eV": 0.19, "growth_for_these_energies": {"favours_the_defect": "most", "chemical_potentials_from_elements_at_0_K_eV": {"Pb": -1.91, "Bi": -1.82}, "in_equilibrium_with": ["O₂ gas at 1000 K and 1 bar", "solid Bi₃B₅O₁₂ from the Materials Project", "solid PbB₄O₇ from the Materials Project"]}, "unpaired_electrons": {"+1": 0, "0": 1, "-1": 0}, "capture_of_a_carrier": {"charge_before": 0, "captures": "electron", "zero_phonon_line_eV": 3.81, "relaxation_energy_eV": 0.69, "mean_phonon_energy_meV": 81, "huang_rhys_factor": 8.6, "classical_barrier_to_nonradiative_capture_eV": 3.49, "emission_peak_if_radiative_eV": 3.11, "emission_width_at_300_K_eV": 0.58}}, "ground_state": {"method": "r²SCAN", "program": "our DFT code", "energy_above_hull_meV_per_atom": 0, "magnetic_order": "none"}, "notes_on_the_results": {"notes": ["Aligned by the mean electrostatic potential, HSE06's valence-band top lies 0.72 eV below r²SCAN's, and its conduction-band bottom 0.23 eV above r²SCAN's, whose gap is 3.98 eV with the supercell's settings. These values leave out spin–orbit coupling, which narrows the ground state's gap by 0.54 eV. Unless it is said below, a deep level stays put while those edges move, so its depth changes by that edge's shift.", "The formation energies and levels are from single points in our DFT code with r²SCAN, at the same k-point, on the structures that VASP relaxed: the perfect cell's and the defect's at charges of +1, 0 and −1, and also as the trapped hole distorts it. The elements' energies are our DFT code's too, as the chemical potentials are. The structures, the spins, the orbitals that decide which states count and the relaxation that follows a capture are VASP's. So are r²SCAN's own gap and band edges above, and the energy by which the perfect crystal traps a carrier, which therefore compares only roughly with the energies here.", "At a charge of −1, it has 8 O at 2.40 to 2.89 Å, where Bi had 8 O at 2.23 to 2.97 Å. At a charge of 0, with one unpaired electron and 50% of the atoms' spin on one Pb and two O, it has 6 O at 2.31 to 2.78 Å, where Bi had 6 O at 2.23 to 2.74 Å. At a charge of +1, it has 5 O at 2.24 to 2.46 Å, where Bi had 5 O at 2.23 to 2.54 Å.", "At a charge of 0 the defect can capture an electron from the conduction-band bottom, which frees 3.81 eV. The atoms then move, by 2.8 amu^½ Å in mass-weighted distance, and give 0.69 eV to phonons, so the emission peaks at 3.11 eV. Of that relaxation, 0.33 eV is the correction for the cell's size, mostly for the ions' polarisation beyond it. The motion and its forces are only those within the cell. By the forces that set off that motion, the phonons' mean energy is 81 meV, and so the Huang–Rhys factor is 8.6. That makes the band 0.56 eV wide at half its height in the cold, and 0.58 eV at 300 K. The two states' parabolas cross 3.5 eV up, which is the classical barrier to capture without light. Any error in HSE06's gap passes into these energies. Stiff modes rule the phonons' mean energy, so the Huang–Rhys factor is a lower bound. The electron is taken from its band's edge, though by this method it first traps itself in this crystal, by 0.72 eV, which would lower the zero-phonon line by as much. In our tests in GaN, this method's emission peaks were 0.15 to 0.9 eV too low.", "O₂ is taken as no richer than at 1000 K and 1 bar, and all else is at 0 K. With the Fermi level less than 2.28 eV below the conduction-band bottom its energy is below zero, so it would form until it had pushed the Fermi level back.", "By this method, the last hole at a charge of +1 is bound hardly more deeply, if at all, than one that traps itself in the perfect crystal, which gains 0.61 eV with its self-interaction avoided. So it may belong or pass to the host, and that charge may not be stable. Only the nearest neighbours are listed, so longer bonds may be left out. In such a compound of Bi, HSE06's gap may be too wide as well as too narrow, and the levels' depths err with it. The edges' error also passes into the formation energies of charged states, and of those with a shallow or localised carrier.", "Another form of this crystal is 4 meV per atom lower, so this one may be unstable to a distortion that this supercell can't hold.", "The remaining notes are on the crystal's structure and ground state.", "Without spin–orbit coupling, a wide gap in r²SCAN of an oxide of Bi is typically within about 10% of the measured edge of absorption."]}, "run_times": {"this_property": ["Our DFT code, r²SCAN single point, 6 runs: from 19 s (40 atoms, 24 k-points) to 91 s (120 atoms, 1 k-point, charged cell) on 4 vCPUs, summing to 4.9 min.", "Our DFT code, HSE06 single point with band energies (40 atoms, 20 k-points, bands at 4 k-points): 2.9 min on 16 vCPUs (AMD EPYC).", "Our DFT code, r²SCAN single point with band energies (40 atoms, 56 k-points, bands at 4 k-points): 15 s on 16 vCPUs (AMD EPYC).", "Our DFT code, r²SCAN DFPT Γ-point phonons, permittivity and Born charges with their ground state (40 atoms, 24 k-points, further k-points of its own for the field's response): 87 s on 16 vCPUs (AMD EPYC).", "pydefect, finite-size charge corrections, 18 runs: 2 to 6 s each on 4 vCPUs, summing to 64 s.", "Our DFT code, r²SCAN single point with band energies (40 atoms, 56 k-points, bands at 13 k-points): 41 s on 4 vCPUs (Intel Xeon).", "Its runs, timed or not, include those on the perfect crystal, and any on an element, but not those behind its hull of competing phases."]}}